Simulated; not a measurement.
{"formula": "BaIrZnAl2", "space_group": "P4/mmm", "property": "orbital make-up of the electronic states", "method": {"name": "r²SCAN, with Löwdin's projections of the states", "program": "our DFT code", "known_error": "In our tests on 61 crystals, our DFT code and VASP agreed within 0.05 eV on a centre and 1 point on a share nine times in ten, but another choice of orbitals often changes a share by 10 to 60% of itself, and typically moves a centre by 0.1 eV, or by 0.3 for an early metal's d and 0.7 for a metal's p."}, "notes": ["Our DFT code projects the states on free atoms' orbitals, made orthogonal by Löwdin's method, and our own script averages over energy, so counts and shares are approximate.", "A shell's centre is the mean energy of the middle 80% of its filled states, over all its element's atoms, and its marks are the means around their 10% and 90% points. Its count includes its share of the bonds, so a formally empty shell has one too.", "In our tests against measurement (in arXiv:1505.05245 and arXiv:2007.11150), r²SCAN put the d states of Zn and Cd 1.6 to 3.2 eV too high.", "Energies are from the Fermi level, and states are counted down to −12 eV, or −17 for Ba 5p, Zn 3d and Al 3p. A shell may have gaps between its marks, so its centre is a mean and needn't be a level. Weight in a distant band can pull a mark far out, and the centre too.", "Densities of states are of both spins, and are converged to about 5%, except beside narrow peaks and in dips. Those at the Fermi level are averaged over about 0.1 eV, so beside a steep edge they take in its tail.", "The rest of the states lies in shells that aren't named, such as most elements' outer s, or in no orbital, as between the atoms. Most metals' empty p shells aren't projected on, so their neighbours' counts and shares take in part of that weight.", "The empty d shell of Ba is projected on for the shares, and not for the counts.", "The d shell of Ba is wide enough to take in part of the neighbours' states, so its weight at the Fermi level can be too high.", "These states are calculated without spin–orbit coupling, which would split Ba 5p and Ir 5d."], "caution": "The crystal's structure or ground state is in some doubt; see the notes after the results.", "values": {"filled_shells": {"Ba 5p": {"electrons_per_atom": 5.9, "centre_eV": -14.08, "lower_mark_eV": -14.2, "upper_mark_eV": -13.4}, "Ir 5d": {"electrons_per_atom": 8.3, "centre_eV": -3.72, "lower_mark_eV": -5.4, "upper_mark_eV": -2.6}, "Zn 3d": {"electrons_per_atom": 10.0, "centre_eV": -7.42, "lower_mark_eV": -7.6, "upper_mark_eV": -7.2}, "Al 3p": {"electrons_per_atom": 2.4, "centre_eV": -3.11, "lower_mark_eV": -7.4, "upper_mark_eV": -0.7}}, "states_at_the_fermi_level_per_eV_per_atom": 0.42, "mean_states_per_eV_per_atom_in_ranges_from_the_fermi_level": {"−1.5 to 0 eV": 0.28, "−0.3 to 0 eV": 0.41, "0 to 0.3 eV": 0.41, "0 to 1.5 eV": 0.41}, "shares_at_the_fermi_level_percent": {"Ba 5d": 50, "Al 3p": 22, "Ir 5d": 19, "the rest": 9}, "states_at_the_fermi_level_per_eV_per_atom_of_its_element": {"Ba 5d": 1.04, "Ir 5d": 0.4, "Zn 3d": 0.009, "Al 3p": 0.23}}, "structure": {"cell": {"a": 4.785, "c": 4.971}, "sites": [["Ba", "1a", 0, 0, 0], ["Ir", "1d", 0.5, 0.5, 0.5], ["Zn", "1c", 0.5, 0.5, 0], ["Al", "2e", 0, 0.5, 0.5]], "relaxed_in": "r²SCAN", "starting_structure": "a calculated one from the Alexandria database"}, "ground_state": {"method": "r²SCAN", "program": "our DFT code", "energy_above_hull_meV_per_atom": 67, "magnetic_order": "ferromagnetic"}, "notes_on_the_results": {"notes": ["Within 1.5 eV of the Fermi level the density of states, per eV and atom and averaged over about 0.1 eV, is highest (0.63) at +1.45 eV. Within 1.5 eV of the Fermi level it is lowest (0.16) at −0.80 eV.", "The remaining notes are on the crystal's structure and ground state.", "DFT often gives a metal weak moments that the real one lacks, so this one's may not be real."]}, "run_times": {"this_property": ["Our DFT code, r²SCAN single point with density of states, 2 runs (5 atoms, 448 k-points, 2,548-point k-mesh for the density of states, spin-polarised): 14 to 30 s each on 16 vCPUs (Intel Xeon).", "Of these, the runs added for the analysis of the shells (methods run: r²SCAN) used 8.0 vCPU-minutes.", "Of these, the runs added for the analysis of the Fermi level (methods run: r²SCAN) used 3.7 vCPU-minutes.", "A calculation may also rest on runs that weren't added for it."]}}